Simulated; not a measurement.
{"formula": "SrIr2Al3", "space_group": "Cmcm", "property": "Mössbauer parameters", "of": {"nucleus": "193Ir"}, "method": {"name": "r²SCAN", "program": "dft", "known_error": "These runs use's own PAW data, which differ from the ground state's."}, "notes": ["Spin–orbit coupling is left out, which can move the gradients at and beside Ir. In our tests it moved some heavy elements' by next to nothing, and Bi's in Bi₂Se₃ by over half.", "The line was fitted to shifts from −2.26 to +0.26 mm/s, so one outside that range may be further off."], "values": {"sites": {"Ir": {"isomer_shift_mm_per_s": 0.37, "quadrupole_splitting_mm_per_s": -4.84, "Vzz_1e21_V_per_m2": -31.4, "asymmetry": 0.04, "Vzz_axis": "at 51° to its shortest bond (to Al)"}}}, "structure": {"cell": {"a": 10.333, "b": 7.848, "c": 5.616}, "sites": [["Sr", "4c", 0, 0.1532, 0.25], ["Ir", "8e", 0.3022, 0, 0], ["Al", "4c", 0, 0.5606, 0.25], ["Al", "8g", 0.1997, 0.7763, 0.25]], "relaxed_in": "r²SCAN", "starting_structure": "a calculated one from the Alexandria database"}, "ground_state": {"method": "r²SCAN", "program": "dft", "energy_above_hull_meV_per_atom": 4, "magnetic_order": "none"}, "notes_on_the_results": {"notes": ["The parameters are for atoms at rest. Velocities are for the γ ray of 73 keV. The splitting has the sign of eQVzz, for the ground level's tabulated quadrupole moment Q of +751 mb (Stone, IAEA, INDC(NDS)-0833, 2021).", "By Löwdin's projections in the DFT code, Ir's d orbitals hold 8.21 electrons, and dxy + dx²−y² − (dxz + dyz)/2 − dz² is +0.12, with z along the axis of Vzz. These counts move charge from anions to cations, so they compare only between sites with like neighbours, and to about 0.03 electron. A positive imbalance makes Vzz more positive, but uneven p orbitals, which aren't counted, often outweigh it.", "The isomer shift is against Ir metal, from the density at the nucleus by a straight line that is fitted to the measured shifts of 7 sites. So few sites make the known error itself unsure, and five of them are complex ions, which we calculated in salts of our own choice."]}, "run_times": {"this_property": ["r²SCAN single point with electric field gradients (12 atoms, 900 k-points): 98 s on 4 vCPUs (Intel Xeon).", "r²SCAN single point with electric field gradients on a coarser k-mesh as a check (12 atoms, 420 k-points): 45 s on 4 vCPUs (Intel Xeon).", "r²SCAN single point (12 atoms, 420 k-points): 14 s on 16 vCPUs (AMD EPYC).", "Together these used 13 vCPU-minutes."]}}